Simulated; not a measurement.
{"formula": "OsSb2", "space_group": "Pnnm", "property": "formation and cohesive energy", "units": {"formation energy": "eV per atom", "cohesive energy": "eV per atom"}, "notes": ["The measured volume is a single paper's, mostly at room temperature, and other papers' can differ from it by 1 or 2%.", "These energies are for 0 K, without zero-point motion, and without spin–orbit coupling unless their method names it.", "The starting structure is a measured one from the Crystallography Open Database, with 6 atoms in the primitive cell.", "A method without structure_from relaxed the crystal itself. Its time sums all of its runs on this crystal, with any search of magnetic orders. A method with structure_from starts from that ground state, whose runs its time leaves out, and so does one with relaxed_again_from, which then relaxes the crystal by its own method. Runs on elements and free atoms, which many crystals share, are mostly left out too. Machines differ, so like runs' times can differ severalfold. K-points are counted before symmetry."], "calculated": {"the local density approximation": [{"method": "LDA", "program": "our DFT code", "notes": ["Its PAW files were made for PBE, and in tests two programs' LDA formation energies typically differed by 0.01 eV per atom, and by 0.02 in oxides."], "values": {"formation energy": -0.024}, "volume_above_measured_percent": -1.6, "vCPU_hours": 0.064, "longest_run": "Our DFT code, LDA relaxation (6 atoms, 160 k-points, 6 steps): 10 s on 4 vCPUs (Intel Xeon)"}], "GGAs": [{"method": "AM05", "program": "VASP 6.6.1", "values": {"formation energy": -0.007}, "volume_above_measured_percent": -0.3}, {"method": "BLYP", "program": "our DFT code", "values": {"formation energy": 0.109}, "volume_above_measured_percent": 10.7, "vCPU_hours": 0.067, "longest_run": "Our DFT code, BLYP single point with band energies (6 atoms, 168 k-points, bands at 171 k-points): 10 s on 4 vCPUs (Intel Xeon)"}, {"method": "PBEsol", "program": "our DFT code", "values": {"formation energy": -0.018}, "volume_above_measured_percent": 0.2, "vCPU_hours": 0.059, "longest_run": "Our DFT code, PBEsol relaxation (6 atoms, 144 k-points, 6 steps): 9 s on 4 vCPUs (Intel Xeon)"}, {"method": "PBEsol", "program": "VASP 6.6.1", "values": {"formation energy": -0.017}, "volume_above_measured_percent": 0.2}, {"method": "RPBE", "program": "our DFT code", "values": {"formation energy": 0.026}, "volume_above_measured_percent": 5.6, "vCPU_hours": 0.071, "longest_run": "Our DFT code, RPBE relaxation (6 atoms, 144 k-points, 7 steps): 12 s on 4 vCPUs (Intel Xeon)"}], "GGAs with dispersion forces": [{"method": "BEEF-vdW", "program": "VASP 6.6.1", "values": {"formation energy": 0.058}, "volume_above_measured_percent": 5.4}, {"method": "optB86b-vdW", "program": "VASP 6.6.1", "values": {"formation energy": 0.019}, "volume_above_measured_percent": 2.4}, {"method": "optB88-vdW", "program": "VASP 6.6.1", "values": {"formation energy": 0.032}, "volume_above_measured_percent": 4.7}, {"method": "PBE+D3", "program": "our DFT code", "values": {"formation energy": -0.038}, "volume_above_measured_percent": 0.6, "vCPU_hours": 0.073, "longest_run": "Our DFT code, PBE+D3 relaxation (6 atoms, 144 k-points, 7 steps): 14 s on 4 vCPUs (Intel Xeon)"}, {"method": "rev-vdW-DF2", "program": "VASP 6.6.1", "values": {"formation energy": 0.029}, "volume_above_measured_percent": 2.8}, {"method": "revPBE+D3", "program": "our DFT code", "values": {"formation energy": -0.068}, "volume_above_measured_percent": -1.0, "vCPU_hours": 0.072, "longest_run": "Our DFT code, revPBE+D3 relaxation (6 atoms, 144 k-points, 7 steps): 12 s on 4 vCPUs (Intel Xeon)"}, {"method": "rVV10", "program": "VASP 6.6.1", "values": {"formation energy": 0.075}, "volume_above_measured_percent": 7.7}, {"method": "vdW-DF-cx", "program": "VASP 6.6.1", "values": {"formation energy": 0.008}, "volume_above_measured_percent": 0.9}, {"method": "vdW-DF2", "program": "VASP 6.6.1", "values": {"formation energy": 0.152}, "volume_above_measured_percent": 15.2}, {"method": "vdW-DF3-opt2", "program": "VASP 6.6.1", "values": {"formation energy": 0.028}, "volume_above_measured_percent": 2.5}], "meta-GGAs": [{"method": "LAK", "program": "VASP 6.6.1", "values": {"formation energy": 0.008}, "volume_above_measured_percent": 6.8}, {"method": "MS2", "program": "VASP 6.6.1", "values": {"formation energy": -0.051}, "volume_above_measured_percent": -0.3}, {"method": "OFR2", "program": "VASP 6.6.1", "notes": ["In our tests this functional took one or more elements, which it isn't run on, to energies that seem too low by over 0.1 eV per atom. A compound could do the same."], "values": {"formation energy": -0.047}, "volume_above_measured_percent": 0.6}, {"method": "revTPSS", "program": "VASP 6.6.1", "notes": ["In our tests this functional took one or more elements, which it isn't run on, to energies that seem too low by over 0.1 eV per atom. A compound could do the same."], "values": {"formation energy": -0.022}, "volume_above_measured_percent": -0.1}, {"method": "r²SCAN", "program": "our DFT code", "values": {"formation energy": -0.061, "cohesive energy": 4.46}, "volume_above_measured_percent": 2.1, "vCPU_hours": 0.088, "longest_run": "Our DFT code, r²SCAN single point with band energies (6 atoms, 168 k-points, bands at 168 k-points): 18 s on 4 vCPUs (Intel Xeon)"}, {"method": "r²SCAN", "program": "VASP 6.6.1", "values": {"formation energy": -0.057, "cohesive energy": 4.42}, "volume_above_measured_percent": 2.3}, {"method": "r²SCAN", "program": "ABINIT 10.8.3", "values": {"formation energy": -0.077}, "volume_above_measured_percent": 2.1}, {"method": "r²SCAN+D3", "program": "our DFT code", "values": {"formation energy": -0.085}, "volume_above_measured_percent": 0.6, "vCPU_hours": 0.088, "longest_run": "Our DFT code, r²SCAN+D3 relaxation (6 atoms, 144 k-points, 8 steps): 15 s on 4 vCPUs (Intel Xeon)"}, {"method": "r²SCAN+D4", "program": "our DFT code", "values": {"formation energy": -0.077}, "volume_above_measured_percent": 1.1, "vCPU_hours": 0.079, "longest_run": "Our DFT code, r²SCAN+D4 relaxation (6 atoms, 144 k-points, 8 steps): 15 s on 4 vCPUs (Intel Xeon)"}, {"method": "r²SCAN+rVV10", "program": "our DFT code", "values": {"formation energy": -0.064, "cohesive energy": 4.79}, "volume_above_measured_percent": 1.0, "vCPU_hours": 0.093, "longest_run": "Our DFT code, r²SCAN+rVV10 relaxation (6 atoms, 144 k-points, 8 steps): 16 s on 4 vCPUs (Intel Xeon)"}, {"method": "SCAN", "program": "VASP 6.6.1", "values": {"formation energy": -0.037}, "volume_above_measured_percent": 0.5}, {"method": "r²SCAN+rVV10, corrected for spin–orbit coupling", "program": "our DFT code", "structure_from": "r²SCAN+rVV10", "spin_orbit_shift_from": {"formation energy": "r²SCAN+rVV10+SOC in our DFT code"}, "values": {"formation energy": -0.05}, "vCPU_hours": 0.027, "longest_run": "Our DFT code, r²SCAN+rVV10+SOC single point with band energies (6 atoms, 90 k-points, bands at 16 k-points): 6 s on 16 vCPUs (AMD EPYC)"}, {"method": "r²SCAN, corrected for spin–orbit coupling", "program": "our DFT code", "structure_from": "r²SCAN", "spin_orbit_shift_from": {"formation energy": "r²SCAN+SOC in our DFT code"}, "values": {"formation energy": -0.047}, "vCPU_hours": 0.016, "longest_run": "Our DFT code, r²SCAN+SOC single point with band energies (6 atoms, 90 k-points, bands at 16 k-points): 14 s on 4 vCPUs (Intel Xeon)"}], "hybrid functionals": [{"method": "HSE06", "program": "our DFT code", "values": {"formation energy": -0.164}, "volume_above_measured_percent": 0.1, "vCPU_hours": 0.79, "longest_run": "Our DFT code, HSE06 single point (6 atoms, 72 k-points, spin-polarised): 51 s on 16 vCPUs (AMD EPYC)"}, {"method": "HSE06", "program": "VASP 6.6.1", "values": {"formation energy": -0.159}, "volume_above_measured_percent": 0.1}, {"method": "HSE06+D3", "program": "our DFT code", "values": {"formation energy": -0.224}, "volume_above_measured_percent": -3.8, "vCPU_hours": 0.82, "longest_run": "Our DFT code, HSE06+D3 single point (6 atoms, 72 k-points, spin-polarised): 54 s on 16 vCPUs (AMD EPYC)"}, {"method": "HSEsol", "program": "our DFT code", "values": {"formation energy": -0.18}, "volume_above_measured_percent": -1.9, "vCPU_hours": 1.6, "longest_run": "Our DFT code, HSEsol relaxation (6 atoms, 72 k-points, 6 steps): 2.2 min on 16 vCPUs (AMD EPYC)"}, {"method": "PBE0", "program": "our DFT code", "values": {"formation energy": -0.195}, "volume_above_measured_percent": 0.1, "vCPU_hours": 0.83, "longest_run": "Our DFT code, PBE0 single point (6 atoms, 72 k-points, spin-polarised): 65 s on 16 vCPUs (Intel Xeon)"}, {"method": "r²SCAN0", "program": "our DFT code", "values": {"formation energy": -0.241}, "volume_above_measured_percent": -0.6, "vCPU_hours": 0.71, "longest_run": "Our DFT code, r²SCAN0 relaxation (6 atoms, 72 k-points, 6 steps): 41 s on 16 vCPUs (Intel Xeon)"}, {"method": "r²SCANh", "program": "our DFT code", "values": {"formation energy": -0.129}, "volume_above_measured_percent": 0.9, "vCPU_hours": 1.6, "longest_run": "Our DFT code, r²SCANh single point (6 atoms, 72 k-points, spin-polarised): 2.9 min on 16 vCPUs (Intel Xeon)"}, {"method": "HSE06, corrected for spin–orbit coupling", "program": "our DFT code", "structure_from": "HSE06", "spin_orbit_shift_from": {"formation energy": "r²SCAN+SOC in our DFT code"}, "values": {"formation energy": -0.149}, "vCPU_hours": 0.28, "longest_run": "Our DFT code, HSE06+SOC single point with band energies (6 atoms, 45 k-points, bands at 3 k-points): 59 s on 16 vCPUs (AMD EPYC)"}]}, "without_a_value": [{"methods": ["B3LYP in our DFT code"], "why": "It ran, and gave no value of this that we count. Its report says: Elemental Sb couldn't be calculated in B3LYP, so there is no formation energy."}]}